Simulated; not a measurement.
{"film": "amorphous In–Ga–Zn oxide (In:Ga:Zn = 2:1:3)", "defect": "an oxygen vacancy", "method": "Plane-wave PAW DFT in VASP 6.6.1, with the potentials In_d, Ga_d_GW, Zn, O and H, at 450 eV, in a periodic amorphous cell of about 72 metal atoms, made self-consistent at the one k-point (¼, ¼, ¼). Each run begins with a rough one in PBEsol, which in a charged cell gives a BRMIX warning, as it starts from neutral atoms. Every run is a single point at a structure that r²SCAN relaxed in our DFT code, in a cell that a learned potential had quenched. A defect's structure is a minimum from a search about one site. It needn't be the lowest there, nor its charge the stable one. The cell has one defect for about 100 O, and a uniform background cancels any charge. Its O are matched to the perfect film's by the least movement, which also names any vacant site, and a distance from the defect is from the nearest of that site and its H. The O K edge is the absorption of X-rays by one O's 1s electron, in the dipole approximation, as the mean of three polarisations. The cell is made self-consistent, without spin, with a whole 1s electron or half of one taken from that O and from the cell, in the meta-GGA r²SCAN or LAK. With that density held, the empty levels are found at four special k-points. A line's energy is its level, plus the cost in total energy of the whole hole in the same functional, plus one constant for each method, which puts crystalline ZnO's highest peak at 537.6 eV, the median of seven published spectra, which span 1.1 eV. Lines are Gaussians, 1 eV wide at half height, and there are no vibrations or excitations of a second electron. Everything is for 528 to 548 eV. The edge is where the cross-section first reaches 0.25 Mb, the mean energy is weighted by it, and a peak is a maximum that stands out by 3% of the highest. An initial-state shift is the depth of r²SCAN's 1s level with no hole, less the mean in the perfect cell. For that, the levels of the half of the atoms that lie furthest from the defect are aligned with the perfect cell's. The O is the hydroxyl's, or at a vacancy the one within 4 Å whose level the vacancy changes most, up or down. It's compared with the O at the same site of the perfect film. A film's spectrum would be the mean over all its O. In, Ga and Zn count as bonded to O within 2.65, 2.35 and 2.5 Å, and to H within 2.45, 2.2 and 2.25, and H to O within 1.3.", "film's_making": "The film is modelled by 7 cubic, periodic and stoichiometric cells of 162 atoms, with no surface and no hydrogen of their own. A learned potential cooled each from a melt, at 10 K/ps from 1,900 to 700 K, at no pressure. 3 more of this film's cells were dropped for beginning to crystallise. r²SCAN relaxed the cells to zero pressure, though a cube keeps a shear stress of about 1 GPa, and aged them: it put a vacancy (neutral, and +2) or a proton at each O, or a hydride beside each metal atom, relaxed, undid that and relaxed again, and kept any form that was over 0.04 eV lower with no O–O or metal–metal bond. A wider search can still find lower ones. A sputtered or ALD film isn't made so, and its structure may differ.", "known_errors": "At three sites in r²SCAN with a whole hole, a 3×3×3 mesh in place of the four k-points changed the cross-section by 1% on average, and moved the edge and peaks by at most 0.1 eV, though a faint peak can come or go. No larger cell was tried, and no second code has repeated a spectrum.", "lab_check": "Six measured peaks of crystalline β-Ga₂O₃, In₂O₃ and Mg(OH)₂ were compared with our nearest ones. On the scale that we had fixed beforehand, from the highest peaks of ZnO and MgO, r²SCAN's with a whole hole were 1.0 eV off on average, or 30% of the peaks' spacing, which misses our bar of 15%. That matched different peaks of MgO, so after seeing the spectra we set the scale here on ZnO alone. On it the miss is 0.5 eV (15%) with a whole hole in either functional, which is no fresh test. Half a hole does as well on the oxides, but gives no separate first peak in the hydroxide. The heights weren't checked, and we found no measured spectrum of a film like these or of a defect.", "series": "O K edges: oxygen vacancies in amorphous In–Ga–Zn oxide (In:Ga:Zn = 2:1:3)", "cell": {"name": "cell 4, site 117", "atoms_with_no_defect": "In24 Ga12 Zn36 O90", "side_Å": 12.63, "film's_density_g/cm³": 6.06}, "charge": "0", "metals_about_the_vacant_site_in_the_perfect_film": "In2Zn2", "atoms_within_4_Å_of_the_defect_or_described_below,_by_their_numbers_in_this_cell,_xyz_in_Å": "the vacant site: 0.00 0.00 0.00; Zn 65: 0.47 0.17 -1.35; In 17: -1.59 -0.11 0.74; Zn 39: 0.93 -1.34 0.99; In 20: 0.85 2.12 1.02; O 88: 1.69 1.66 -0.87; O 127: -0.83 1.37 2.11; O 129: 1.84 0.41 2.00; O 77: -0.43 -1.33 2.39; O 117: 0.86 -1.27 -2.62; O 134: -0.57 1.07 -2.79; O 100: 0.07 -3.06 0.07; O 128: -3.00 1.23 -0.38; O 73: -0.35 3.33 -0.20; In 4: -1.77 2.55 -1.64; Zn 49: 0.68 -3.00 -1.81; In 21: 0.37 0.22 3.63; O 125: -3.08 -1.35 1.76; Zn 46: -0.81 -0.71 -3.72; O 96: 2.20 -2.53 1.98; Zn 71: 3.53 1.67 -0.41", "O": "atom 73", "is": "the most changed O within 4 Å", "neighbours_(and_how_many_O_each_metal_has)": "Zn at 2.03 Å (4 O), In at 2.10 Å (5 O), Zn at 2.17 Å (5 O), In at 2.17 Å (6 O)", "from_the_defect_Å": 3.36, "in_the_perfect_film": "Zn at 2.05 Å (4 O), Zn at 2.06 Å (4 O), In at 2.14 Å (6 O), In at 2.16 Å (6 O)", "moved_from_there_Å": 0.14, "initial-state_shift_in_r²SCAN_eV": -0.24, "of_which_the_change_from_the_perfect_film_eV": -0.23, "absorption_in_the_perfect_film": {"cross-section_in_Mb_at_every_0.5_eV_from_528_eV": {"r²SCAN, whole hole": "0.00 0.00 0.00 0.00 0.01 0.03 0.07 0.15 0.28 0.48 0.78 1.00 1.03 1.00 0.88 0.66 0.58 0.66 0.80 0.89 0.90 0.80 0.70 0.59 0.48 0.44 0.48 0.49 0.44 0.37 0.31 0.28 0.28 0.27 0.29 0.33 0.33 0.32 0.33 0.34 0.35", "r²SCAN, half a hole": "0.00 0.00 0.00 0.01 0.02 0.06 0.12 0.20 0.31 0.49 0.76 1.01 1.07 1.02 0.90 0.77 0.71 0.77 0.91 1.05 1.08 1.02 0.91 0.74 0.63 0.65 0.70 0.66 0.55 0.44 0.38 0.35 0.33 0.33 0.35 0.36 0.36 0.38 0.38 0.39 0.40", "LAK, whole hole": "0.00 0.00 0.00 0.00 0.01 0.03 0.07 0.16 0.29 0.49 0.78 0.98 1.01 0.98 0.85 0.64 0.56 0.64 0.79 0.87 0.85 0.75 0.66 0.56 0.46 0.42 0.45 0.47 0.43 0.37 0.31 0.29 0.28 0.27 0.29 0.33 0.32 0.32 0.34 0.34 0.35"}, "peaks_in_eV_(and_Mb)": {"r²SCAN, whole hole": "533.8 (1.03), 537.8 (0.91), 541.3 (0.50)", "r²SCAN, half a hole": "533.9 (1.07), 537.8 (1.08), 541.0 (0.70)", "LAK, whole hole": "533.8 (1.01), 537.6 (0.88), 541.4 (0.47)"}, "edge_eV": {"r²SCAN, whole hole": 531.9, "r²SCAN, half a hole": 531.77, "LAK, whole hole": 531.88}, "mean_energy_eV": {"r²SCAN, whole hole": 538.29, "r²SCAN, half a hole": 538.48, "LAK, whole hole": 538.3}}, "absorption_with_the_defect": {"cross-section_in_Mb_at_every_0.5_eV_from_528_eV": {"r²SCAN, whole hole": "0.00 0.00 0.00 0.00 0.01 0.04 0.12 0.25 0.40 0.63 0.87 0.92 0.83 0.78 0.75 0.65 0.63 0.66 0.66 0.66 0.69 0.70 0.68 0.69 0.66 0.64 0.65 0.61 0.50 0.40 0.33 0.30 0.28 0.29 0.32 0.33 0.32 0.31 0.32 0.34 0.36", "r²SCAN, half a hole": "0.00 0.00 0.00 0.01 0.04 0.09 0.18 0.30 0.49 0.69 0.85 0.91 0.87 0.85 0.81 0.78 0.77 0.75 0.74 0.76 0.80 0.82 0.84 0.80 0.79 0.86 0.89 0.79 0.63 0.49 0.42 0.37 0.36 0.37 0.38 0.37 0.36 0.36 0.38 0.41 0.40", "LAK, whole hole": "0.00 0.00 0.00 0.00 0.01 0.04 0.13 0.26 0.41 0.65 0.85 0.88 0.79 0.76 0.74 0.65 0.61 0.63 0.62 0.62 0.65 0.67 0.66 0.67 0.63 0.60 0.61 0.58 0.50 0.40 0.33 0.30 0.29 0.30 0.33 0.33 0.32 0.31 0.33 0.35 0.35"}, "peaks_in_eV_(and_Mb)": {"r²SCAN, whole hole": "533.3 (0.93), 538.4 (0.70)", "r²SCAN, half a hole": "533.4 (0.91), 539.0 (0.84), 540.9 (0.90)", "LAK, whole hole": "533.3 (0.90), 539.4 (0.67)"}, "edge_eV": {"r²SCAN, whole hole": 531.49, "r²SCAN, half a hole": 531.3, "LAK, whole hole": 531.47}, "mean_energy_eV": {"r²SCAN, whole hole": 538.41, "r²SCAN, half a hole": 538.55, "LAK, whole hole": 538.41}}, "change_from_the_perfect_film_eV": {"edge": {"r²SCAN, whole hole": -0.41, "r²SCAN, half a hole": -0.47, "LAK, whole hole": -0.41}, "mean energy": {"r²SCAN, whole hole": 0.11, "r²SCAN, half a hole": 0.07, "LAK, whole hole": 0.12}}, "run_times": ["r²SCAN ground state, with core levels and field gradients, in VASP, 2 runs (161 to 162 atoms): 409 to 672 s each on 16 vCPUs (AMD EPYC, Intel Xeon).", "r²SCAN single point with a core hole, and its absorption at that density, in VASP, 2 runs (161 to 162 atoms): 1,234 to 1,787 s each on 16 vCPUs (AMD EPYC).", "r²SCAN single point with half a core hole, and its absorption at that density, in VASP, 2 runs (161 to 162 atoms): 1,772 to 2,642 s each on 16 vCPUs (Intel Xeon).", "LAK single point with a core hole, and its absorption at that density, in VASP, 2 runs (161 to 162 atoms): 1,388 to 1,543 s each on 16 vCPUs (AMD EPYC).", "LAK ground state, with core levels and field gradients, in VASP, 2 runs (161 to 162 atoms): 457 to 881 s each on 16 vCPUs (AMD EPYC, Intel Xeon)."]}